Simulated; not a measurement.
{"formula": "NiMn(PO4)2", "space_group": "R3", "property": "orbital make-up of the electronic states", "method": {"name": "r²SCAN+U (U = 2.4 eV on Ni and 1.7 eV on Mn), with Löwdin's projections of the states", "program": "our DFT code", "known_error": "In our tests on eleven compounds of Cr to Ni, VASP's U, which acts on other orbitals than our DFT code's, gave the d states 1 to 9 points more of the valence edge, in one made the lowest empty state another band's, and moved the d states' centre up by up to 0.4 eV and the anion's p down by up to 0.6 in the five where those were compared, while another choice of orbitals often changes a share by 10 to 60% of itself."}, "notes": ["Our DFT code projects the states on free atoms' orbitals, made orthogonal by Löwdin's method, and our own script averages over energy, so counts and shares are approximate.", "A shell's centre is the mean energy of the middle 80% of its filled states, over all its element's atoms, and its marks are the means around their 10% and 90% points. Its count includes its share of the bonds, so a formally empty shell has one too.", "What a shell has below the lowest energy that is counted, as in the 2s bands of N, O and F, is left out, so its count can be short.", "Energies are from the valence-band top, and states are counted down to −12 eV. A shell may have gaps between its marks, so its centre is a mean and needn't be a level. Weight in a distant band can pull a mark far out, and the centre too.", "The U lowers the filled states of the shell that it acts on and raises the empty ones, so these figures depend on its size.", "The shares of the highest filled and the lowest empty state are means over any states that are degenerate with them. Those within 0.3 eV can differ, since a flatter band nearby can outweigh that state.", "The rest of the states lies in shells that aren't named, such as most elements' outer s, or in no orbital, as between the atoms. Most metals' empty p shells aren't projected on, so their neighbours' counts and shares take in part of that weight.", "The remaining notes are on the crystal's structure and ground state.", "In our tests on oxides, the gap in r²SCAN with a U missed measured ones by 0.5 eV on average, and was about as often too wide as too narrow.", "r²SCAN+U can choose the wrong magnetic order, or give one to a crystal that really has none."], "caution": "The crystal's structure or ground state is in some doubt; see the notes after the results.", "structure": {"cell": {"a": 8.396, "c": 20.152}, "sites": [["Ni", "3a", 0, 0, 0], ["Ni", "3a", 0, 0, 0.1373], ["Ni", "3a", 0, 0, 0.5003], ["Mn", "3a", 0, 0, 0.3574], ["Mn", "3a", 0, 0, 0.6407], ["Mn", "3a", 0, 0, 0.858], ["P", "9b", -0.0032, 0.7103, 0.7477], ["P", "9b", 0.0422, 0.374, 0.9142], ["O", "9b", 0.0122, 0.2102, 0.1842], ["O", "9b", 0.027, 0.1812, 0.9226], ["O", "9b", 0.0186, 0.8401, 0.4228], ["O", "9b", 0.1467, 0.4728, 0.9774], ["O", "9b", 0.1427, 0.6701, 0.479], ["O", "9b", 0.1687, 0.7035, 0.3543], ["O", "9b", 0.1692, 0.6999, 0.7355], ["O", "9b", 0.161, 0.4958, 0.2451]], "relaxed_in": "r²SCAN+U (U = 2.4 eV on Ni and 1.7 eV on Mn)", "starting_structure": "a calculated one from the Materials Project"}, "values": {"filled_shells": {"Ni 3d": {"electrons_per_atom": 8.2, "centre_eV": -2.74, "lower_mark_eV": -5.5, "upper_mark_eV": -0.5}, "Mn 3d": {"electrons_per_atom": 4.8, "centre_eV": -4.85, "lower_mark_eV": -7.5, "upper_mark_eV": -1.8}, "P 3p": {"electrons_per_atom": 1.0, "centre_eV": -5.66, "lower_mark_eV": -7.5, "upper_mark_eV": -2.6}, "O 2p": {"electrons_per_atom": 5.0, "centre_eV": -3.53, "lower_mark_eV": -7.5, "upper_mark_eV": -0.9}}, "shares_within_0.3_eV_of_the_valence_band_top_percent": {"O 2p": 53, "Ni 3d": 41, "Mn 3d": 2, "P 3p": 1, "the rest": 3}, "shares_within_0.3_eV_of_the_conduction_band_bottom_percent": {"Mn 3d": 56, "O 2p": 33, "P 3p": 2, "the rest": 10}, "shares_of_the_highest_filled_state_percent": {"Ni 3d": 49, "O 2p": 48, "Mn 3d": 1, "P 3p": 1, "the rest": 1}, "shares_of_the_lowest_empty_state_percent": {"Mn 3d": 59, "O 2p": 28, "P 3p": 2, "the rest": 11}, "other_spins_edge_below_the_valence_band_top_eV": 0.05, "other_spins_edge_above_the_conduction_band_bottom_eV": 0.09, "top_and_bottom_have_opposite_spins": true}, "ground_state": {"method": "r²SCAN+U", "program": "our DFT code", "energy_above_hull_meV_per_atom": 44, "magnetic_order": "ferrimagnetic", "kind_of_order_is_decided_in_this_method": false}, "notes_on_the_results": {"notes": ["The remaining notes are on the crystal's structure and ground state.", "The magnetic order is undecided, since the lowest states are too close to rank with confidence.", "The gap depends on the order: in r²SCAN+U and on the same k-points, another state, with opposed spins and no net moment, has a gap that is 0.13 eV narrower."]}, "run_times": {"this_property": ["Our DFT code, r²SCAN+U single point with density of states (36 atoms, 4×4×4 k-mesh, 8×8×8 k-mesh for the density of states, spin-polarised): 4.0 min on 16 vCPUs (AMD EPYC)."]}}